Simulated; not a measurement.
{"formula": "C7H5NSSe", "space_group": "P2_1/c", "property": "relaxed structure and formation energy", "method": {"name": "r²SCAN+rVV10", "program": "dft", "known_error": "On molecular and organic crystals with hydrogen in our tests, none with a Hubbard U, it put 14 formation energies 0.1 eV per atom below their measured enthalpies, and made volumes 5% too small, on average. Its competing phases and elements may have used any of our builds. Put on one zero, their energies agreed within 0.13 meV per atom in nine of ten, but about one magnetic run in fifty ended in another state."}, "notes": ["The hull is built from a list of measured and predicted phases of these elements, in the same method. Most of those were relaxed by a learned potential and then loosely by DFT, which in a few left the potential's cell as it was.", "The formation energy leaves out zero-point energy, which matters with so much hydrogen, and in our tests those of compounds rich in N–H bonds lay 0.06 to 0.19 eV per atom below their measured enthalpies.", "The cohesive energy is relative to free atoms, and not to free molecules.", "An organic compound can lie far above the hull and still keep, since its bonds change only over high barriers.", "The groups are judged by their atoms' distances, and leave out bonds to metals.", "A label such as C1 counts that element's sites, in the structure's order.", "Our list of phases has no other structure of this formula, so none was compared.", "In a crystal of molecules, the gap in r²SCAN+rVV10 was typically 35 to 45% narrower than by G₀W₀ in our tests."], "values": {"formation_energy_eV_per_atom": 0.039, "energy_above_hull_meV_per_atom": 203, "cohesive_energy_eV_per_atom": 5.04, "band_gap_eV": 2.63, "gap_is_direct": false, "least_direct_gap_eV": 2.66, "density_g_per_cm3": 1.99, "volume_Å3_per_atom": 11.89, "magnetic_order": "none", "covalent_groups_of_non_metals_per_formula_unit": {"C7H5NSSe": 1}, "dimensions_of_bonding": 0, "is_polar": false, "nearest_neighbours_Å": {"H–N": 1.03, "C–H": 1.08, "C–N": 1.34, "C–C": 1.39, "C–S": 1.73, "C–Se": 1.82}, "neighbours": {"C1, C2, C3 and C4": "1 H at 1.08 Å and 2 C at 1.39 to 1.40 Å (C–C–C 118 to 122°)", "C5": "1 N at 1.38 Å and 2 C at 1.39 and 1.40 Å", "C6": "2 C at 1.39 and 1.40 Å (121° apart) and 1 S at 1.74 Å", "C7": "1 N at 1.34 Å, 1 S at 1.73 Å and 1 Se at 1.82 Å", "H1, H2, H3 and H4": "1 C at 1.08 Å", "H5": "1 N at 1.03 Å, facing 1 Se at 2.40 Å (N–H···Se 166°)", "N": "1 H at 1.03 Å and 2 C at 1.34 and 1.38 Å (C–N–C 116°)", "Se": "1 C at 1.82 Å", "S": "2 C at 1.73 and 1.74 Å (92° apart)"}, "lowest_mixture_of_other_formulas": [{"formula": "C", "share_of_atoms": 0.45}, {"formula": "(NH4)2Se5", "space_group": "P2_1/c", "share_of_atoms": 0.2, "formation_energy_eV_per_atom": -0.278, "structure_is_by_analogy": true}, {"formula": "(NH4)2S5", "space_group": "P2_1/c", "share_of_atoms": 0.175, "formation_energy_eV_per_atom": -0.3, "structure_is_from": "the Materials Project"}, {"formula": "(NH4)2S", "space_group": "Fm-3m", "share_of_atoms": 0.092, "formation_energy_eV_per_atom": -0.377, "structure_is_from": "OQMD"}, {"formula": "CH4", "space_group": "I-43m", "share_of_atoms": 0.083, "formation_energy_eV_per_atom": -0.258, "structure_is_from": "the Materials Project"}], "energy_above_that_mixture_meV_per_atom": 203}, "structure": {"cell": {"a": 8.046, "b": 6.012, "c": 15.555, "beta": 108.55}, "sites": [["C", "4e", 0.0042, 0.1464, 0.1248], ["C", "4e", 0.0542, 0.6892, 0.8282], ["C", "4e", 0.0956, 0.0411, 0.9092], ["C", "4e", 0.2148, 0.7098, 0.813], ["C", "4e", 0.2573, 0.0599, 0.8953], ["C", "4e", 0.3155, 0.6032, 0.3469], ["C", "4e", 0.479, 0.7186, 0.6021], ["H", "4e", 0.0264, 0.0438, 0.6968], ["H", "4e", 0.0477, 0.1699, 0.9441], ["H", "4e", 0.1307, 0.1652, 0.1147], ["H", "4e", 0.2597, 0.5846, 0.7755], ["H", "4e", 0.3585, 0.1402, 0.4637], ["N", "4e", 0.376, 0.2324, 0.9228], ["Se", "4e", 0.3012, 0.58, 0.0797], ["S", "4e", 0.4828, 0.0246, 0.1624]], "relaxed_in": "r²SCAN+rVV10", "before_relaxation": {"source": "a measured one from the Crystallography Open Database", "space_group": "P2_1/c", "cell": {"a": 8.042, "b": 6.082, "c": 15.742, "beta": 108.88}, "sites": [["C", "4e", 0.0031, 0.1465, 0.125], ["C", "4e", 0.0563, 0.6928, 0.8281], ["C", "4e", 0.0951, 0.0406, 0.9087], ["C", "4e", 0.217, 0.7161, 0.8135], ["C", "4e", 0.2571, 0.0615, 0.895], ["C", "4e", 0.3164, 0.5974, 0.3473], ["C", "4e", 0.4797, 0.723, 0.6019], ["H", "4e", 0.0139, 0.0665, 0.694], ["H", "4e", 0.0534, 0.15, 0.9399], ["H", "4e", 0.1134, 0.1659, 0.116], ["H", "4e", 0.2577, 0.6077, 0.7815], ["H", "4e", 0.3565, 0.1543, 0.4543], ["N", "4e", 0.3755, 0.235, 0.9227], ["Se", "4e", 0.3022, 0.5762, 0.0793], ["S", "4e", 0.4818, 0.0167, 0.1615]]}}, "measured": ["Measured at 100 K: a = 8.042 Å, b = 6.082 Å, c = 15.742 Å and β = 108.88° (Mammadova et al., Acta Crystallographica E, 2011; COD 2232443). The relaxed volume is 2.1% smaller. In the measured cell, the relaxed fractional coordinates put every atom but H within 0.05 Å of its measured place, and every H within 0.18 Å. A measured place of H is often rough, above all where it was found with X-rays, which hardly see H and put it too near the atom that it is bonded to."], "notes_on_the_results": {"notes": ["DFT reaches this structure both by itself and after a learned potential has taken the relaxation's first steps. No distortion of lower symmetry was looked for, except any that an order of spins or orbitals brings, so the crystal may be unstable against one.", "The strongest bonds, judged by their lengths, form separate C₇H₅NSeS groups, and the shortest contact between those is H–Se at 2.40 Å. Between atoms other than H it is C–N at 3.38 Å.", "The formation energy is relative to graphite, H₂ molecules, N₂ molecules, trigonal Se and orthorhombic S₈.", "No moments survive from a start with parallel spins.", "The band gap is indirect, from a point near k = (0, 0.43, 0) to a point near k = (0.5, 0.47, −0.08). The least direct gap lies at a point near k = (0.47, 0.46, 0.04). Here k is in the reciprocal axes of the conventional cell."]}, "run_times": {"relaxation_and_ground_state": ["The learned potential PET-MAD, first guess at the structure, which DFT may not use (60 atoms): 29 s on 4 vCPUs (AMD EPYC).", "r²SCAN+rVV10 single point, 2 runs (60 atoms, 12 k-points, spin-polarised): 18 to 22 s each on 16 vCPUs (Intel Xeon).", "r²SCAN+rVV10 relaxation, 4 runs (60 atoms): from 12 s (8 k-points, 8 steps) to 74 s (12 k-points, 13 steps) on 16 vCPUs, summing to 2.1 min.", "r²SCAN+rVV10 single point with band energies, 3 runs (60 atoms, 12 k-points): from 14 s (bands at 44 k-points) to 25 s (bands at 28 k-points) on 16 vCPUs (AMD EPYC), summing to 55 s.", "Together these used 61 vCPU-minutes."]}}